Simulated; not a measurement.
{"formula": "C6H2Cl3I", "space_group": "P2_1/c", "property": "refractive index and optical absorption", "method": {"name": "r²SCAN+rVV10 by independent particles, moved to HSE06's gap, without excitons, local fields, phonons or spin–orbit coupling", "program": "dft", "known_error": "In our tests on three crystals of molecules or rare-gas atoms the refractive index was 6 to 9% too high, partly because their relaxed cells are denser than the measured ones."}, "notes": ["Local fields, which are strong in a molecule or a molecular ion, would lower the index most along its bonds, and can halve the birefringence. If p, d or f levels of I form a band edge, spin–orbit coupling mixes them, which can shrink the spread between polarisations.", "The onsets rest on HSE06's gap, which is too narrow in such crystals, and leave out excitons, which lower a real edge and so take back much of that error, or reverse it. In our two tests, that gap lay 0.3 and 0.4 eV above the measured edge of absorption.", "Coordinates of k are in the reciprocal axes of the conventional cell.", "The remaining notes are on the crystal's structure and ground state.", "In a crystal of molecules, the gap in r²SCAN+rVV10 was typically 35 to 45% narrower than by G₀W₀ in our tests."], "caution": "Some of these results are doubtful; see the notes after them.", "values": {"refractive_index_at_long_wavelengths": 1.9, "electronic_permittivity": 3.62, "refractive_index_at_589_nm": 1.96, "refractive_index_at_589_nm_by_polarisation": {"at 25° from a": 1.64, "along b": 2.02, "at 36° from c": 2.18}, "birefringence_at_long_wavelengths": 0.474, "birefringence_at_589_nm": 0.538, "abbe_number": 20, "onset_of_direct_absorption_at_1_per_μm_eV": 4.3, "onset_above_band_gap_eV": 0.03, "onset_of_direct_absorption_at_10_per_μm_eV": 4.39, "direct_absorption_at_589_nm_per_μm": 0, "efficiency_of_an_ideal_solar_cell_0.5_μm_thick_by_direct_absorption_percent": 0.0}, "structure": {"cell": {"a": 3.958, "b": 21.425, "c": 9.692, "beta": 100.82}, "sites": [["C", "4e", 0.0165, 0.0727, 0.2534], ["C", "4e", 0.0663, 0.132, 0.3147], ["C", "4e", 0.0931, 0.6828, 0.2623], ["C", "4e", 0.1844, 0.5643, 0.3792], ["C", "4e", 0.2972, 0.6754, 0.3946], ["C", "4e", 0.3394, 0.6158, 0.4509], ["H", "4e", 0.2189, 0.518, 0.4238], ["H", "4e", 0.4184, 0.7154, 0.4515], ["I", "4e", 0.3615, 0.144, 0.5143], ["Cl", "4e", 0.0402, 0.7423, 0.6965], ["Cl", "4e", 0.2026, 0.0074, 0.3389], ["Cl", "4e", 0.4101, 0.1052, 0.884]], "relaxed_in": "r²SCAN+rVV10", "starting_structure": "a measured one from the Crystallography Open Database"}, "ground_state": {"method": "r²SCAN+rVV10", "program": "dft", "energy_above_hull_meV_per_atom": 237, "magnetic_order": "none"}, "notes_on_the_results": {"notes": ["Every transition is moved up by 0.74 eV, which makes the least direct gap 4.30 eV, as in HSE06. The band gap in HSE06 is 4.27 eV, and without phonons nothing is absorbed between the two.", "The transition across r²SCAN+rVV10's least direct gap, at a point near k = (0, 0.08, 0.42), is allowed: its Kane energy 2|p|²/m is 1.18 eV, as a mean over polarisations. Several states lie at each end, and the Kane energy is summed over those at one end. Another strong transition lies only 0.09 eV higher, and isn't counted.", "Some polarisation reaches 1 per μm at 4.30 eV, and at 4.45 eV all of them do, a spread of 0.15 eV. The first polarisation lies at 47° from c and the last at 35° from a, 89° apart.", "Up to 11 eV, the mean ε₂, smoothed by 0.1 eV, has peaks of 5.7 at 5.2 eV, 1.9 at 6.8 eV, 2.8 at 8.2 eV and 4.6 at 9.8 eV.", "Spin–orbit coupling, which is left out, narrows the least direct gap by 0.07 eV, and may move the onsets by as much."]}, "run_times": {"this_property": ["HSE06 single point with band energies (48 atoms, 10 k-points, bands at 9 k-points): 78 s on 32 vCPUs (Intel Xeon).", "r²SCAN+rVV10 single point with independent-particle optics (48 atoms, 24 k-points, 12-point k-mesh for the optics, 290 bands, k·p interpolation between the k-points): 35 s on 16 vCPUs (AMD EPYC).", "r²SCAN+rVV10 single point with independent-particle optics (48 atoms, 24 k-points, 1 k-point for the optics, 89 empty bands): 21 s on 16 vCPUs (AMD EPYC).", "Together these used 57 vCPU-minutes."]}}